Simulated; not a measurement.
{"subject": "A step of wet etching: the Ge–Si bond of Ge(OH)₂–Si on an edge of a ten-atom cage cut from silicon and capped with H, as on a (100) face, with Si elsewhere, attacked in water by water, with 3 further water molecules", "context": "The cluster is a free molecule that stands for one site of SiGe, with no lattice to hold it. The etchant is met in rinses and every aqueous bath. Clusters and etchants are crossed systematically, so this needn't be a workable etch, and one step's rate isn't a film's etch rate.", "cluster_smiles": "[OH][Ge:1]1([OH])[SiH]2[SiH2][SiH]3[SiH2][SiH]([SiH2]2)[SiH2][SiH:2]1[SiH2]3", "etchant_smiles": "[OH2:3]", "numbered_atoms": "1 is the centre, 2 leaves it, and 3 or an atom like it attacks. Protons on N, O, S and halogens are free to move, so the names are of the starting forms.", "total_charge": 0, "method": {"search": "A learned potential (OrbMol-v2), with a correction for the solvent that we fitted to DFT, searched at random for the complexes, intermediates and saddles, with protons passing directly or by way of the other molecules. It kept only paths on which the named etchant breaks the named bond, though a water may bind the centre too, and which leave the cluster's other bonds whole. So an attack by another of the molecules, on another bond or on a capping group may be faster. Most of that search ran on a quicker network that we taught to copy the potential, which then refined the lowest. All structures are closed shells, so no path by way of radicals, or of the solid's own electrons and holes, was searched.", "structures_and_vibrations": "B3LYP-D4 in PySCF, in a C-PCM continuum of water with SMD's radii (but at least 2 Å for metals), then converged the lowest candidates, followed each saddle downhill to both its ends by relaxations in short steps, and gave the vibrations, by differences of its forces. Its basis is def2-SVP on H to F, and def2-TZVP on heavier atoms without the main groups' f functions, with diffuse functions on N, chalcogens and halogens. Every structure, vibration and energy here is from DFT or beyond. ", "energies": "Final energies are single points by PySCF, in the def2-TZVPD basis with density fitting, in SMD's continuum of water at 25 °C, with SMD18's radii for Br and I and at least 2 Å for each metal. Elements past Kr have def2's scalar-relativistic core potentials, and there is no other relativity, no spin–orbit coupling and no counterpoise correction. The second continuum is C-PCM, with 1.2 times the van der Waals radii (1.32 Å for H, and at least 2.4 Å for metals) and no surface tensions. The values in a vacuum are on the same structures. There most ions with two or more negative charges don't bind their last electrons, which only the basis holds in.", "charges_and_bond_orders": "Charges, Wiberg's bond orders (both in intrinsic atomic orbitals) and frontier levels are ωB97M-V's in SMD. Atoms are numbered by their lines in that point's own structure, and angles are in degrees.", "free_energies": "A free energy adds to each method's energy the zero-point and thermal terms of a rigid rotor and harmonic oscillator, with Grimme's free-rotor entropy for soft modes, at 1 mol/L. Each state is the lowest arrangement that was found for it, with no symmetry number or entropy of conformers, so values are for one bond. Changes of conformer and of hydrogen bonds, the moves of protons away from an intermediate's centre or within the reactants' and products' complexes, and a metal's uptake of water are all taken to be fast.", "barriers_and_rates": "The barrier is the largest rise in free energy along the path, from the separate reactants, their complex, or any intermediate that is reached before that rise's top. B3LYP-D4, with estimated thermal terms, judges which minima off the path are so reached. But where such a minimum seemed deep enough to raise the barrier, and its way in lay within about 30 kJ/mol of that top, ωB97M-V at 25 °C settles it for all methods. Every method's barrier is along the path that is lowest by ωB97M-V, which needn't be its own lowest. Rates are Eyring's, with no tunnelling or recrossing. The continuum is that of pure water at 25 °C at every temperature, which is a rough stand-in for a hot or concentrated bath, and its own entropy is counted in the energy. Bringing molecules together costs a gas's entropy here, so a barrier from the separate reactants probably grows too fast with temperature, by roughly 15 kJ/mol in 100 K, and these rates give no reliable activation energy."}, "known_errors": "These calculations missed their check against measurements, in every method. On 31 measured rates of molecules in water, ωB97M-V's barriers are 13 kJ/mol (17%) off on average, which is over a hundredfold in rate. It orders 49 of 53 clearly different pairs of molecules' rates rightly, but its differences are about as far off as the measured ones are large. Against 19 etch rates of Si, Ge and their compounds, each taken as one site's barrier, it's 27 kJ/mol (30%) off, and orders only 16 of 21 clear pairs rightly, so it doesn't predict selectivities. Its 22 activation energies are 30 kJ/mol (51%) too low on average. No molecule tested an oxidation, fluoride's attack on Si, or any bond of Si or Ge but Si–O, and nothing tested HfO₂, ZrO₂, a low-k film or any III–V compound but AlN. For bonds of Ge, ωB97M-V rightly makes SiGe slower than Si in TMAH, but with a barrier 40 kJ/mol (46%) too high. That of Ge in H₂O₂ is 57 (83%) too high, which wrongly makes it slower than Si there, though it really etches far faster. In our own tests, three new searches in place of the one, with an earlier and less thorough way of following them up, moved 102 barriers by 4 kJ/mol (6%) on average, 13 of them by over 10, and by at most 26. Converging and vibrating the structures again in a triple-zeta basis on every atom moved 21 smaller cases' barriers by 1.2 kJ/mol (1.4%) on average, and by at most 4. The forces leave out the grid's response. Adding it, on a finer grid, moved 34 structures' free energies by 0.3 kJ/mol on average (0.4% of a typical barrier), and by at most 3.", "separate_reactants": {"about": "The zero of every level is the cluster alone at 1 mol/L, and the etchant together with its waters at 13.8 mol/L, which is pure water's 55.3 shared among such clusters, each in the continuum.", "cluster": {"centre": "Ge2", "centre's_charge": 0.92, "centre's_neighbours": [{"atoms": "Ge2–Si11", "group": "SiH(Si)(Si), which leaves", "length_ang": 2.41, "bond_order": 0.92, "charge": 0.02}, {"atoms": "Ge2–O1", "group": "OH", "length_ang": 1.831, "bond_order": 0.72, "charge": -0.89, "hydrogen_bonds_accepted": 0, "angle_from_the_leaving_atom": 111}, {"atoms": "Ge2–O3", "group": "OH", "length_ang": 1.819, "bond_order": 0.77, "charge": -0.87, "hydrogen_bonds_accepted": 0, "angle_from_the_leaving_atom": 113}, {"atoms": "Ge2–Si4", "group": "SiH(Si)(Si)", "length_ang": 2.403, "bond_order": 0.93, "charge": 0.03, "angle_from_the_leaving_atom": 114}], "highest_filled_eV": -8.94, "lowest_empty_eV": 0.326}, "etchant_with_its_waters": {"molecules": "4 H₂O", "highest_filled_eV": -11.552}}, "mechanism": "direct: no adduct of the new group was found to lie on the path", "lowest_path_found": [{"point": "the reactants' complex", "molecules": "GeSi₉H₁₆O₂ + 4 H₂O", "free_energy_at_25_C_kJ_per_mol": {"ωB97M-V": 6.0, "PBE0-D3(BJ)": 2.4, "r²SCAN-D4": 2.0, "LC-ωPBE-D3(BJ)": 4.7, "ωB97M-V in C-PCM": 2.7}, "energy_without_thermal_terms_by_ωB97M-V_kJ_per_mol": -46.4, "centre": "Ge2", "centre's_charge": 0.86, "centre's_neighbours": [{"atoms": "Ge2–Si11", "group": "SiH(Si)(Si), which leaves", "length_ang": 2.4, "bond_order": 0.94, "charge": 0.04}, {"atoms": "Ge2–O1", "group": "OH", "length_ang": 1.827, "bond_order": 0.75, "charge": -0.85, "hydrogen_bonds_accepted": 1, "angle_from_the_leaving_atom": 106}, {"atoms": "Ge2–O3", "group": "OH", "length_ang": 1.827, "bond_order": 0.75, "charge": -0.85, "hydrogen_bonds_accepted": 1, "angle_from_the_leaving_atom": 112}, {"atoms": "Ge2–Si4", "group": "SiH(Si)(Si)", "length_ang": 2.4, "bond_order": 0.94, "charge": 0.04, "angle_from_the_leaving_atom": 115}]}, {"point": "held point 1", "what": "No lower saddle was found for this part, in which Ge2–O16 forms, Ge2–Si11 breaks and H36 moves from O16 to O14. In its place this is the structure relaxed with Ge2–Si11 held apart, from which DFT falls to the bonded side when it's let go.", "force_left_on_that_bond_eV_per_ang": 0.08, "free_energy_at_25_C_kJ_per_mol": {"ωB97M-V": 130.7, "PBE0-D3(BJ)": 127.8, "r²SCAN-D4": 121.6, "LC-ωPBE-D3(BJ)": 149.2, "ωB97M-V in C-PCM": 137.5}, "energy_without_thermal_terms_by_ωB97M-V_kJ_per_mol": 75.8, "centre": "Ge2", "centre's_charge": 1.33, "centre's_neighbours": [{"atoms": "Ge2–Si11", "group": "SiH(Si)(Si), which leaves", "length_ang": 3.907, "bond_order": 0.04, "charge": -0.41}, {"atoms": "Ge2–O1", "group": "OH", "length_ang": 1.804, "bond_order": 0.74, "charge": -0.84, "hydrogen_bonds_accepted": 1, "angle_from_the_leaving_atom": 59}, {"atoms": "Ge2–O3", "group": "OH", "length_ang": 1.821, "bond_order": 0.71, "charge": -0.83, "hydrogen_bonds_accepted": 1, "angle_from_the_leaving_atom": 84}, {"atoms": "Ge2–Si4", "group": "SiH(Si)(Si)", "length_ang": 2.4, "bond_order": 0.9, "charge": 0.03, "angle_from_the_leaving_atom": 83}, {"atoms": "Ge2–O16", "group": "OH", "length_ang": 1.819, "bond_order": 0.73, "charge": -0.81, "hydrogen_bonds_accepted": 1, "angle_from_the_leaving_atom": 156}]}, {"point": "intermediate 1", "what": "an intermediate with the bond broken and a new group on the centre", "molecules": "GeSi₉H₁₇O₃⁻ + H₃O⁺ + 2 H₂O", "free_energy_at_25_C_kJ_per_mol": {"ωB97M-V": 125.8, "PBE0-D3(BJ)": 122.9, "r²SCAN-D4": 115.6, "LC-ωPBE-D3(BJ)": 143.6, "ωB97M-V in C-PCM": 132.8}, "energy_without_thermal_terms_by_ωB97M-V_kJ_per_mol": 74.3, "centre": "Ge2", "centre's_charge": 1.33, "centre's_neighbours": [{"atoms": "Ge2–Si11", "group": "SiH(Si)(Si), which leaves", "length_ang": 3.928, "bond_order": 0, "charge": -0.4}, {"atoms": "Ge2–O1", "group": "OH", "length_ang": 1.806, "bond_order": 0.74, "charge": -0.82, "hydrogen_bonds_accepted": 1, "angle_from_the_leaving_atom": 55}, {"atoms": "Ge2–O3", "group": "OH", "length_ang": 1.82, "bond_order": 0.71, "charge": -0.84, "hydrogen_bonds_accepted": 1, "angle_from_the_leaving_atom": 80}, {"atoms": "Ge2–Si4", "group": "SiH(Si)(Si)", "length_ang": 2.401, "bond_order": 0.91, "charge": 0.04, "angle_from_the_leaving_atom": 84}, {"atoms": "Ge2–O16", "group": "OH", "length_ang": 1.815, "bond_order": 0.74, "charge": -0.83, "hydrogen_bonds_accepted": 1, "angle_from_the_leaving_atom": 153}], "imaginary_modes_counted_as_real_per_cm": ["10i"]}, {"point": "saddle 1", "what": "Between the two ends of its descents, H34 moves from O13 to Si11.", "unstable_mode_per_cm": "778i", "that_mode_mostly_changes": ["O13–H34", "Si11–H34"], "free_energy_at_25_C_kJ_per_mol": {"ωB97M-V": 126.5, "PBE0-D3(BJ)": 123.5, "r²SCAN-D4": 113.4, "LC-ωPBE-D3(BJ)": 138.2, "ωB97M-V in C-PCM": 132.9}, "energy_without_thermal_terms_by_ωB97M-V_kJ_per_mol": 90.8, "centre": "Ge2", "centre's_charge": 1.35, "centre's_neighbours": [{"atoms": "Ge2–Si11", "group": "SiH(Si)(Si), which leaves", "length_ang": 5.671, "bond_order": 0, "charge": -0.28}, {"atoms": "Ge2–O1", "group": "OH", "length_ang": 1.817, "bond_order": 0.72, "charge": -0.84, "hydrogen_bonds_accepted": 1, "angle_from_the_leaving_atom": 97}, {"atoms": "Ge2–O3", "group": "OH", "length_ang": 1.806, "bond_order": 0.76, "charge": -0.87, "hydrogen_bonds_accepted": 0, "angle_from_the_leaving_atom": 161}, {"atoms": "Ge2–Si4", "group": "SiH(Si)(Si)", "length_ang": 2.395, "bond_order": 0.91, "charge": 0.02, "angle_from_the_leaving_atom": 56}, {"atoms": "Ge2–O14", "group": "OH", "length_ang": 1.805, "bond_order": 0.74, "charge": -0.85, "hydrogen_bonds_accepted": 1, "angle_from_the_leaving_atom": 62}], "other_changing_bonds": [{"atoms": "Si11–H34", "length_ang": 1.928, "bond_order": 0.44}, {"atoms": "O13–H34", "length_ang": 1.174, "bond_order": 0.46}], "other_imaginary_modes_counted_as_real_per_cm": ["86i"]}, {"point": "the products' complex", "molecules": "GeSi₉H₁₈O₃ + 3 H₂O", "free_energy_at_25_C_kJ_per_mol": {"ωB97M-V": 10.9, "PBE0-D3(BJ)": 26.0, "r²SCAN-D4": 13.0, "LC-ωPBE-D3(BJ)": 21.7, "ωB97M-V in C-PCM": 14.6}, "energy_without_thermal_terms_by_ωB97M-V_kJ_per_mol": -33.9, "centre": "Ge2", "centre's_charge": 1.34, "centre's_neighbours": [{"atoms": "Ge2–Si11", "group": "SiH₂(Si)(Si), which leaves", "length_ang": 4.399, "bond_order": 0, "charge": 0.22}, {"atoms": "Ge2–O1", "group": "OH", "length_ang": 1.782, "bond_order": 0.82, "charge": -0.89, "hydrogen_bonds_accepted": 0}, {"atoms": "Ge2–O3", "group": "OH", "length_ang": 1.821, "bond_order": 0.71, "charge": -0.83, "hydrogen_bonds_accepted": 1}, {"atoms": "Ge2–Si4", "group": "SiH(Si)(Si)", "length_ang": 2.397, "bond_order": 0.91, "charge": 0.03}, {"atoms": "Ge2–O15", "group": "OH", "length_ang": 1.816, "bond_order": 0.72, "charge": -0.84, "hydrogen_bonds_accepted": 1}]}], "barrier": {"at_25_C_kJ_per_mol": {"ωB97M-V": 130.7, "PBE0-D3(BJ)": 127.8, "r²SCAN-D4": 121.6, "LC-ωPBE-D3(BJ)": 149.2, "ωB97M-V in C-PCM": 137.5}, "range_over_the_methods_kJ_per_mol": 27.6, "that_range_as_percent_of_ωB97M-V's_barrier": 21, "by_ωB97M-V_it_runs": "from the separate reactants to held point 1", "its_parts_by_ωB97M-V_kJ_per_mol": {"energy_in_a_vacuum": 87.9, "the_continuum": -12.1, "zero_point_energy": 4.8, "thermal_enthalpy": -4.4, "minus_T_times_entropy": 54.5}, "the_same_rise_by_the_structures'_B3LYP-D4_kJ_per_mol": 142.1}, "rates": [{"celsius": 25, "barrier_by_ωB97M-V_kJ_per_mol": 130.7, "log10_of_the_rate_per_second_in_pure_water": {"ωB97M-V": -10.1, "PBE0-D3(BJ)": -9.6, "r²SCAN-D4": -8.5, "LC-ωPBE-D3(BJ)": -13.3, "ωB97M-V in C-PCM": -11.3}}, {"celsius": 80, "barrier_by_ωB97M-V_kJ_per_mol": 141.5, "log10_of_the_rate_per_second_in_pure_water": {"ωB97M-V": -8.1, "PBE0-D3(BJ)": -7.6, "r²SCAN-D4": -6.7, "LC-ωPBE-D3(BJ)": -10.8, "ωB97M-V in C-PCM": -9.1}}, {"celsius": 160, "barrier_by_ωB97M-V_kJ_per_mol": 157.4, "log10_of_the_rate_per_second_in_pure_water": {"ωB97M-V": -6.0, "PBE0-D3(BJ)": -5.7, "r²SCAN-D4": -4.9, "LC-ωPBE-D3(BJ)": -8.2, "ωB97M-V in C-PCM": -6.8}}], "another_path": {"mechanism": "associative: the centre takes a new group, and the bond breaks afterwards", "points": ["the reactants' complex", {"point": "saddle 2", "what": "Between the two ends of its descents, Ge2–O15 forms, H33 moves from O13 to O16 and H34 moves from O15 to O13.", "unstable_mode_per_cm": "776i", "that_mode_mostly_changes": ["O13–H33", "O16–H33"], "free_energy_at_25_C_kJ_per_mol": {"ωB97M-V": 96.4, "PBE0-D3(BJ)": 94.4, "r²SCAN-D4": 80.0, "LC-ωPBE-D3(BJ)": 97.7, "ωB97M-V in C-PCM": 97.2}, "energy_without_thermal_terms_by_ωB97M-V_kJ_per_mol": 40.2, "note": "By ωB97M-V, with the thermal terms, it lies under a neighbouring minimum, and so is no barrier from that side.", "centre": "Ge2", "centre's_charge": 0.89, "centre's_neighbours": [{"atoms": "Ge2–Si11", "group": "SiH(Si)(Si), which leaves", "length_ang": 2.399, "bond_order": 0.93, "charge": 0.05}, {"atoms": "Ge2–O1", "group": "OH", "length_ang": 1.887, "bond_order": 0.64, "charge": -0.82, "hydrogen_bonds_accepted": 1, "angle_from_the_leaving_atom": 114}, {"atoms": "Ge2–O3", "group": "OH", "length_ang": 1.986, "bond_order": 0.51, "charge": -0.89, "hydrogen_bonds_accepted": 1, "angle_from_the_leaving_atom": 99}, {"atoms": "Ge2–Si4", "group": "SiH(Si)(Si)", "length_ang": 2.418, "bond_order": 0.91, "charge": 0.04, "angle_from_the_leaving_atom": 114}, {"atoms": "Ge2–O15", "group": "OH", "length_ang": 2.037, "bond_order": 0.45, "charge": -0.85, "hydrogen_bonds_accepted": 1, "angle_from_the_leaving_atom": 97}], "other_changing_bonds": [{"atoms": "O13–H33", "length_ang": 1.223, "bond_order": 0.41}, {"atoms": "O13–H34", "length_ang": 1.067, "bond_order": 0.59}, {"atoms": "O15–H34", "length_ang": 1.441, "bond_order": 0.26}, {"atoms": "O16–H33", "length_ang": 1.202, "bond_order": 0.43}]}, {"point": "intermediate 2", "what": "an adduct", "molecules": "GeSi₉H₁₇O₃⁻ + H₃O⁺ + 2 H₂O", "free_energy_at_25_C_kJ_per_mol": {"ωB97M-V": 96.6, "PBE0-D3(BJ)": 96.2, "r²SCAN-D4": 84.1, "LC-ωPBE-D3(BJ)": 99.3, "ωB97M-V in C-PCM": 99.0}, "energy_without_thermal_terms_by_ωB97M-V_kJ_per_mol": 33.0, "centre": "Ge2", "centre's_charge": 0.89, "centre's_neighbours": [{"atoms": "Ge2–Si11", "group": "SiH(Si)(Si), which leaves", "length_ang": 2.398, "bond_order": 0.93, "charge": 0.05}, {"atoms": "Ge2–O1", "group": "OH", "length_ang": 1.909, "bond_order": 0.61, "charge": -0.8, "hydrogen_bonds_accepted": 1, "angle_from_the_leaving_atom": 114}, {"atoms": "Ge2–O3", "group": "OH", "length_ang": 2.007, "bond_order": 0.49, "charge": -0.88, "hydrogen_bonds_accepted": 1, "angle_from_the_leaving_atom": 98}, {"atoms": "Ge2–Si4", "group": "SiH(Si)(Si)", "length_ang": 2.415, "bond_order": 0.91, "charge": 0.04, "angle_from_the_leaving_atom": 114}, {"atoms": "Ge2–O15", "group": "OH", "length_ang": 1.984, "bond_order": 0.51, "charge": -0.88, "hydrogen_bonds_accepted": 1, "angle_from_the_leaving_atom": 99}]}, {"point": "saddle 3", "what": "Between the two ends of its descents, Ge2–Si11 breaks.", "unstable_mode_per_cm": "87i", "that_mode_mostly_changes": ["Ge2–Si11"], "free_energy_at_25_C_kJ_per_mol": {"ωB97M-V": 132.9, "PBE0-D3(BJ)": 131.1, "r²SCAN-D4": 125.5, "LC-ωPBE-D3(BJ)": 150.8, "ωB97M-V in C-PCM": 138.3}, "energy_without_thermal_terms_by_ωB97M-V_kJ_per_mol": 78.2, "centre": "Ge2", "centre's_charge": 1.29, "centre's_neighbours": [{"atoms": "Ge2–Si11", "group": "SiH(Si)(Si), which leaves", "length_ang": 3.502, "bond_order": 0.11, "charge": -0.41}, {"atoms": "Ge2–O1", "group": "OH", "length_ang": 1.822, "bond_order": 0.71, "charge": -0.81, "hydrogen_bonds_accepted": 1, "angle_from_the_leaving_atom": 69}, {"atoms": "Ge2–O3", "group": "OH", "length_ang": 1.826, "bond_order": 0.7, "charge": -0.84, "hydrogen_bonds_accepted": 1, "angle_from_the_leaving_atom": 77}, {"atoms": "Ge2–Si4", "group": "SiH(Si)(Si)", "length_ang": 2.395, "bond_order": 0.91, "charge": 0.05, "angle_from_the_leaving_atom": 83}, {"atoms": "Ge2–O13", "group": "OH", "length_ang": 1.831, "bond_order": 0.71, "charge": -0.83, "hydrogen_bonds_accepted": 1, "angle_from_the_leaving_atom": 163}]}, "intermediate 1", "saddle 1", "the products' complex"], "barrier_at_25_C_kJ_per_mol": {"ωB97M-V": 132.9, "PBE0-D3(BJ)": 131.1, "r²SCAN-D4": 125.5, "LC-ωPBE-D3(BJ)": 150.8, "ωB97M-V in C-PCM": 138.3}}, "net_reaction": {"about": "That bond's reaction with the neutral reagent, between separate molecules in the continuum with no explicit water, each at 1 mol/L but for water, which is pure. Against eight measured equilibria, ωB97M-V's net reactions are 28 kJ/mol (109%) too favourable for the four in which HF replaces a borate's OH, and 6 (47%) off on average for the rest.", "smiles": "O + [OH][Ge]1([OH])[SiH]2[SiH2][SiH]3[SiH2][SiH]([SiH2]2)[SiH2][SiH]1[SiH2]3 >> [OH][Ge]([OH])([OH])[SiH]1[SiH2][SiH]2[SiH2][SiH2][SiH2][SiH]([SiH2]2)[SiH2]1", "free_energy_at_25_C_kJ_per_mol": {"ωB97M-V": 0.7, "PBE0-D3(BJ)": 17.7, "r²SCAN-D4": 5.4, "LC-ωPBE-D3(BJ)": 10.4, "ωB97M-V in C-PCM": 2.7}, "energy_without_thermal_terms_by_ωB97M-V_kJ_per_mol": -22.4}, "starts_in_the_search": 9505, "doubts": ["Some of these results are doubtful; see the notes after them."], "series": ["M(OH)₂–M′ in a ten-atom cage, as on a (100) face, in which what changes is the elements", "Ge(OH)₂–Si on an edge of a ten-atom cage cut from silicon and capped with H, as on a (100) face, with Si elsewhere with each etchant"], "structures_ang": {"the separate cluster": ["O -2.198 -2.727 1.485", "Ge -1.916 -1.319 0.348", "O -3.516 -1.257 -0.515", "Si -0.273 -1.853 -1.322", "Si -0.174 -0.021 -2.785", "Si 0.356 1.934 -1.593", "Si 2.417 1.643 -0.508", "Si 2.276 -0.149 1.003", "Si 1.761 -2.113 -0.180", "Si 0.639 0.331 2.619", "Si -1.435 0.696 1.580", "Si -1.289 2.433 0.008", "H -1.466 -2.836 2.113", "H -4.217 -0.875 0.037", "H -0.671 -3.104 -2.027", "H -1.481 0.137 -3.478", "H 0.873 -0.263 -3.816", "H 0.453 3.072 -2.554", "H 3.480 1.367 -1.514", "H 2.782 2.889 0.221", "H 3.588 -0.330 1.689", "H 2.848 -2.399 -1.156", "H 1.662 -3.266 0.757", "H 1.040 1.547 3.379", "H 0.518 -0.799 3.580", "H -2.514 0.940 2.577", "H -2.611 2.622 -0.649", "H -0.929 3.701 0.702"], "the reactants' complex": ["O 2.084 -0.349 1.299", "Ge 0.329 -0.129 0.843", "O -0.616 -0.216 2.404", "Si -0.471 -1.935 -0.521", "Si 0.836 -1.896 -2.468", "Si 0.657 0.200 -3.516", "Si -1.597 0.611 -4.029", "Si -2.871 0.652 -2.057", "Si -2.714 -1.445 -1.007", "Si -2.089 2.376 -0.664", "Si 0.180 2.041 -0.172", "Si 1.451 1.932 -2.141", "O 2.305 -2.882 2.303", "O 0.173 1.938 3.894", "O -0.091 -2.601 3.595", "O 2.765 1.578 3.088", "H 2.243 -1.265 1.646", "H -0.397 0.556 2.988", "H -0.336 -3.222 0.214", "H 0.368 -2.953 -3.407", "H 2.255 -2.179 -2.119", "H 1.458 0.178 -4.774", "H -2.110 -0.457 -4.933", "H -1.722 1.915 -4.738", "H -4.300 0.916 -2.393", "H -3.507 -1.454 0.252", "H -3.269 -2.488 -1.913", "H -2.873 2.411 0.601", "H -2.264 3.682 -1.356", "H 0.702 3.074 0.765", "H 1.348 3.223 -2.876", "H 2.882 1.706 -1.798", "H 1.429 -2.890 2.766", "H 2.214 -3.523 1.582", "H -0.178 2.747 3.494", "H 1.127 1.910 3.624", "H -0.787 -3.218 3.322", "H -0.351 -1.728 3.202", "H 2.595 0.867 2.417", "H 3.144 2.315 2.585"], "held point 1": ["O -1.654 -1.128 1.026", "Ge -0.250 -1.745 0.075", "O -0.709 -1.656 -1.685", "Si 1.941 -0.932 0.623", "Si 2.890 -0.001 -1.314", "Si 2.420 2.284 -1.520", "Si 3.315 3.252 0.422", "Si 1.900 2.735 2.218", "Si 1.858 0.409 2.561", "Si -0.254 3.514 1.702", "Si -1.174 2.051 0.109", "Si 0.120 2.726 -1.742", "O -2.680 -3.240 -2.645", "O -2.864 -4.290 -0.329", "O -3.976 -2.496 1.096", "O -0.499 -3.517 0.399", "H -1.661 -0.138 0.894", "H -0.598 -0.766 -2.059", "H 2.649 -2.204 0.954", "H 4.361 -0.207 -1.191", "H 2.420 -0.795 -2.483", "H 3.189 2.767 -2.708", "H 3.387 4.734 0.277", "H 4.706 2.764 0.650", "H 2.460 3.324 3.473", "H 3.061 0.001 3.344", "H 0.663 0.001 3.349", "H -0.102 4.970 1.375", "H -1.023 3.494 2.987", "H -2.424 2.840 -0.252", "H 0.059 4.175 -2.128", "H -0.285 1.997 -2.988", "H -1.984 -2.581 -2.385", "H -3.456 -2.715 -2.901", "H -2.881 -3.923 -1.295", "H -1.908 -4.117 -0.027", "H -4.681 -2.009 0.642", "H -3.184 -1.894 1.091", "H 0.264 -4.065 0.151", "H -3.417 -3.620 0.233"], "intermediate 1": ["O -1.617 -1.351 0.855", "Ge -0.195 -1.894 -0.117", "O -0.710 -1.445 -1.803", "Si 1.997 -1.146 0.515", "Si 2.885 0.001 -1.334", "Si 2.332 2.275 -1.290", "Si 3.281 3.063 0.707", "Si 1.943 2.338 2.490", "Si 1.911 -0.013 2.582", "Si -0.227 3.164 2.140", "Si -1.214 1.856 0.456", "Si 0.013 2.671 -1.385", "O -3.288 -0.966 -2.440", "O -2.981 -4.516 -0.636", "O -3.815 -2.132 -0.223", "O -0.476 -3.682 0.030", "H -1.587 -0.340 0.865", "H -0.022 -1.572 -2.476", "H 2.716 -2.439 0.702", "H 4.364 -0.170 -1.270", "H 2.402 -0.689 -2.563", "H 3.036 2.902 -2.450", "H 3.320 4.553 0.714", "H 4.688 2.583 0.833", "H 2.549 2.787 3.780", "H 3.119 -0.494 3.313", "H 0.721 -0.508 3.325", "H -0.081 4.644 1.945", "H -0.947 3.023 3.445", "H -2.471 2.675 0.206", "H -0.083 4.145 -1.654", "H -0.430 2.036 -2.668", "H -3.463 -0.012 -2.418", "H -2.309 -1.060 -2.309", "H -2.037 -4.334 -0.393", "H -3.295 -5.174 0.003", "H -3.730 -1.655 -1.131", "H -2.995 -1.790 0.293", "H 0.289 -4.211 -0.247", "H -3.592 -3.123 -0.395"], "saddle 1": ["O 2.390 1.640 -2.271", "Ge 2.234 -0.123 -1.859", "O 3.422 -0.854 -3.005", "Si 0.022 -1.031 -1.731", "Si 0.054 -2.582 0.037", "Si -2.047 -2.868 1.056", "Si -3.732 -2.002 -0.326", "Si -3.456 0.320 -0.514", "Si -1.451 0.799 -1.646", "Si -3.204 1.316 1.596", "Si -1.214 0.542 2.594", "Si -1.899 -1.663 3.064", "O 1.579 1.289 1.502", "O 2.972 -0.151 -0.213", "O 5.356 1.144 -0.116", "O 1.604 3.287 -0.209", "H 1.858 2.758 -1.006", "H 3.304 -1.814 -3.090", "H -0.188 -1.757 -3.014", "H 0.565 -3.856 -0.544", "H 1.040 -2.122 1.049", "H -2.269 -4.330 1.263", "H -3.692 -2.646 -1.670", "H -5.066 -2.299 0.270", "H -4.586 0.897 -1.302", "H -1.692 1.193 -3.063", "H -0.762 1.933 -0.977", "H -3.174 2.791 1.347", "H -4.451 1.067 2.385", "H -1.351 1.162 3.970", "H -3.204 -1.783 3.786", "H -0.903 -2.396 3.906", "H 1.502 2.107 0.911", "H 0.504 0.933 1.810", "H 2.055 0.618 0.919", "H 3.857 0.302 -0.188", "H 6.042 0.685 -0.626", "H 5.264 2.006 -0.555", "H 2.001 1.861 -3.133", "H 0.716 3.626 -0.406"], "the products' complex": ["O 0.146 2.126 -0.032", "Ge 0.390 1.177 -1.519", "O 2.047 0.420 -1.505", "Si -1.467 -0.282 -1.927", "Si -0.819 -2.546 -1.928", "Si -0.988 -3.662 0.133", "Si -2.966 -3.065 1.243", "Si -2.950 -0.758 1.671", "Si -3.147 0.324 -0.401", "Si -1.086 -0.172 2.979", "Si 0.973 -1.030 2.242", "Si 0.819 -3.275 1.580", "O 2.060 4.724 -2.127", "O 2.260 3.766 0.472", "O 0.631 2.470 -2.772", "O 3.991 1.646 0.026", "H 1.471 -0.240 1.091", "H 2.032 -0.493 -1.174", "H -1.879 0.094 -3.308", "H 0.564 -2.641 -2.469", "H -1.735 -3.224 -2.888", "H -1.019 -5.120 -0.186", "H -4.152 -3.408 0.409", "H -3.061 -3.828 2.519", "H -4.169 -0.399 2.455", "H -3.155 1.804 -0.259", "H -4.448 -0.091 -0.996", "H -1.344 -0.732 4.336", "H -1.003 1.309 3.114", "H 1.967 -0.901 3.345", "H 2.093 -3.697 0.933", "H 0.615 -4.128 2.785", "H 1.471 5.488 -2.226", "H 2.250 4.214 -0.407", "H 0.908 2.729 0.185", "H 2.960 3.077 0.388", "H 1.523 3.947 -2.416", "H 0.796 2.112 -3.659", "H 4.105 1.094 0.814", "H 3.316 1.173 -0.518"], "saddle 2": ["O -3.084 -0.705 -0.220", "Ge -1.245 -0.289 -0.281", "O -1.751 1.558 -0.809", "Si 0.273 0.676 1.335", "Si 1.955 -0.888 1.807", "Si 2.975 -1.598 -0.187", "Si 3.956 0.279 -1.203", "Si 2.308 1.880 -1.696", "Si 1.306 2.525 0.330", "Si 0.819 0.920 -3.238", "Si -0.170 -0.992 -2.307", "Si 1.482 -2.551 -1.731", "O -1.942 -1.550 3.025", "O -2.970 2.426 1.429", "O -1.060 -2.043 0.738", "O -3.657 -0.045 2.229", "H -3.570 -0.071 -0.770", "H -2.299 1.602 -1.607", "H -0.403 1.092 2.596", "H 1.439 -2.050 2.580", "H 3.020 -0.248 2.635", "H 4.045 -2.591 0.130", "H 4.656 -0.129 -2.454", "H 4.976 0.870 -0.291", "H 2.961 3.067 -2.325", "H 2.401 3.032 1.210", "H 0.357 3.651 0.120", "H 1.594 0.561 -4.460", "H -0.226 1.899 -3.647", "H -1.157 -1.590 -3.252", "H 2.262 -2.944 -2.940", "H 0.865 -3.789 -1.180", "H -2.817 -0.754 2.715", "H -1.554 -1.851 2.077", "H -2.331 2.986 1.894", "H -2.528 2.178 0.565", "H -2.347 -2.329 3.438", "H -1.589 -2.744 0.328", "H -3.599 -0.353 1.265", "H -3.352 0.904 2.150"], "intermediate 2": ["O -3.101 -0.763 -0.168", "Ge -1.234 -0.374 -0.245", "O -1.766 1.491 -0.761", "Si 0.291 0.623 1.342", "Si 1.996 -0.926 1.777", "Si 2.985 -1.608 -0.244", "Si 3.925 0.289 -1.263", "Si 2.249 1.874 -1.713", "Si 1.281 2.494 0.336", "Si 0.743 0.909 -3.236", "Si -0.203 -1.026 -2.309", "Si 1.479 -2.567 -1.771", "O -2.034 -1.643 3.164", "O -3.005 2.359 1.420", "O -1.055 -2.081 0.750", "O -3.729 -0.013 2.136", "H -3.581 -0.161 -0.760", "H -2.320 1.537 -1.555", "H -0.379 1.016 2.614", "H 1.500 -2.099 2.545", "H 3.072 -0.289 2.593", "H 4.073 -2.590 0.044", "H 4.605 -0.102 -2.530", "H 4.955 0.886 -0.365", "H 2.877 3.072 -2.348", "H 2.388 3.008 1.197", "H 0.316 3.611 0.155", "H 1.501 0.571 -4.475", "H -0.320 1.878 -3.618", "H -1.200 -1.630 -3.241", "H 2.245 -2.944 -2.994", "H 0.885 -3.815 -1.217", "H -3.048 -0.549 2.685", "H -1.319 -1.329 3.738", "H -2.363 2.870 1.936", "H -2.534 2.107 0.563", "H -1.604 -1.871 2.278", "H -1.585 -2.784 0.345", "H -3.572 -0.385 1.160", "H -3.412 0.954 2.034"], "saddle 3": ["O -1.851 -0.238 -1.635", "Ge -0.795 -1.379 -0.685", "O 0.808 -1.446 -1.557", "Si -0.734 -1.314 1.708", "Si 1.517 -1.515 2.353", "Si 2.577 0.566 2.495", "Si 1.339 1.780 4.078", "Si -0.708 2.412 3.125", "Si -1.960 0.504 2.562", "Si -0.290 3.570 1.129", "Si 0.374 1.910 -0.397", "Si 2.571 1.614 0.393", "O -1.634 -2.892 -1.285", "O -1.799 -3.142 -3.971", "O 0.971 -0.229 -3.971", "O -1.547 -0.611 -4.171", "H -1.527 0.660 -1.386", "H 1.136 -2.359 -1.610", "H -1.444 -2.577 2.071", "H 2.188 -2.433 1.392", "H 1.508 -2.188 3.684", "H 3.956 0.330 3.023", "H 1.143 0.966 5.312", "H 2.081 3.010 4.478", "H -1.509 3.174 4.132", "H -2.640 -0.041 3.773", "H -3.023 0.841 1.575", "H 0.626 4.713 1.448", "H -1.585 4.211 0.737", "H 0.712 2.773 -1.602", "H 3.420 2.841 0.545", "H 3.369 0.713 -0.498", "H -1.408 -3.681 -0.767", "H -1.772 -3.164 -2.978", "H -2.671 -3.487 -4.220", "H -1.678 -1.635 -4.206", "H 1.024 -0.676 -3.085", "H 1.540 -0.747 -4.562", "H -1.755 -0.384 -3.195", "H -0.531 -0.451 -4.230"]}, "notes_on_the_results": {"doubts": ["The highest point of the climb is held point 1, and no saddle, so the barrier is only a rough one."]}, "run_times": ["search by a learned potential (OrbMol-v2) plus a model of solvation (40 atoms): 947 s on 32 vCPUs (Intel Xeon).", "convergence of saddles, with the descents to their ends, by B3LYP-D4 in C-PCM water, in PySCF, 7 runs (40 atoms): 1,273 to 4,589 s each on 32 vCPUs (AMD EPYC).", "relaxation of the lowest candidates by B3LYP-D4 in C-PCM water, in PySCF, 5 runs (40 atoms): 131 to 2,172 s each on 32 vCPUs (AMD EPYC, Intel Xeon).", "vibrations by B3LYP-D4 in C-PCM water, in PySCF, 27 runs (28 to 40 atoms): 876 to 2,121 s each on 32 vCPUs (AMD EPYC, Intel Xeon).", "def2-TZVPD single points in PySCF, in four functionals in SMD water, and in ωB97M-V also in C-PCM and a vacuum, 10 runs (40 atoms): 994 to 1,633 s each on 16 vCPUs (AMD EPYC, Intel Xeon).", "search by a learned potential (OrbMol-v2) plus a model of solvation, 3 runs (12 to 31 atoms): 287 to 820 s each on 16 vCPUs (AMD EPYC).", "relaxation of the lowest candidates by B3LYP-D4 in C-PCM water, in PySCF, 2 runs (28 to 31 atoms): 599 to 1,151 s each on 16 vCPUs (AMD EPYC, Intel Xeon).", "relaxation of the lowest candidates by B3LYP-D4 in C-PCM water, in PySCF, 2 runs (3 to 12 atoms): 17 to 133 s each on 4 vCPUs (AMD EPYC).", "vibrations by B3LYP-D4 in C-PCM water, in PySCF, 2 runs (3 to 12 atoms): 7 to 235 s each on 4 vCPUs (AMD EPYC, Intel Xeon).", "search by a learned potential (OrbMol-v2) plus a model of solvation (3 atoms): 10 s on 4 vCPUs (AMD EPYC).", "def2-TZVPD single points in PySCF, in four functionals in SMD water, and in ωB97M-V also in C-PCM and a vacuum, 2 runs (28 to 31 atoms): 916 to 1,024 s each on 8 vCPUs (AMD EPYC).", "def2-TZVPD single points in PySCF, in four functionals in SMD water, and in ωB97M-V also in C-PCM and a vacuum, 2 runs (3 to 12 atoms): 18 to 81 s each on 4 vCPUs (AMD EPYC)."]}